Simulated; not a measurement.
{"property": "adsorption energy", "adsorbate": "SiMe3(NMe2)", "adsorbate_name": "(dimethylamino)trimethylsilane", "adsorbate_formula": "C5H15NSi", "surface": "bare TaC(100)", "series": ["Adsorption of SiMe3(NMe2) on the bare (100) faces of cubic nitrides and carbides, changing the compound"], "definition": "The energy of the slab with one adsorbate, less those of the relaxed clean slab and the free adsorbate, so that a negative one means binding. It has no zero-point, thermal or spin–orbit term.", "method": "Plane-wave PAW DFT, with a dipole correction and Gaussian smearing of 0.2 eV, extrapolated to none. r²SCAN+rVV10 relaxed the slabs at a cutoff of 570 eV with a shifted 3×3 mesh, and their energies are single points with a shifted 4×4 mesh. rev-vdW-DF2 and vdW-DF2 each relaxed the lowest structure and its references again, with no search of its own (so a looser form may be lower in it) and with the slab scaled to its own lattice, at 510 eV (570 for vdW-DF2). The free adsorbate is in a box, at Γ with 0.01 eV of smearing, relaxed from a conformer that the learned potential OrbMol chose. The DFT code's cutoffs are the middle of a smooth edge, and its single points have its search for lower electronic states. The slab's runs have no spin.", "slab": "The slab was cut from the bulk crystal, with 4 atomic layers. The lowest 2 are held at the bulk's places. Its cell has 52 Ta and 52 C, and one adsorbate on one side, which is 0.78 per nm².", "search": "The learned potential PET-MAD with D3 and another learned potential proposed poses from 240 starts and 48 further moves. DFT took a few steps in 10 trials, and went on to relax 5. The search was for the whole molecule, and didn't look for its reactions, whose products may lie much lower. Starts were put in contact, so a barrier may lie between the gas and a structure here.", "known_errors": "Against 5 measured energies of small molecules on RuO₂, IrO₂ and TiN, r²SCAN+rVV10 failed our check. It missed them by 0.47 eV on average (41% of their mean), mostly binding too strongly. The other methods' errors in the energies were 31% in rev-vdW-DF2, 17% in vdW-DF2 and 36% in RPBE. None of those adsorbates had Si. Against the RPA on its own structures, on Cu, Ru, Mo and TiN, r²SCAN+rVV10 bound molecules more strongly by 0.42 eV on average (44%, in 38 cases), and atoms and radicals by 0.45 eV (12%, in 17). rev-vdW-DF2 did so by 21% and 13%. In 70 random cases, two searches that were at least as thorough as this one differed by over 0.05 eV in five (by up to 1.2 eV, or about 50%), and in a sixth only one of them found a minimum with the molecule whole. So a lower structure is missed in a few per cent or more. In 25 cases, 1.3 to 2 times the area moved the energy by 0.02 eV on average (1%), and 0.19 at most. On ten metallic faces two more held layers moved CO's and O's energies by 0.06 eV on average (2%), and by 0.13 at most.", "adsorption_energy_eV": {"r²SCAN+rVV10": -1.32, "rev-vdW-DF2": -1.11, "vdW-DF2": -0.75}, "agreement": "The 3 functionals agree on the sign. They span 0.57 eV, or 43% of r²SCAN+rVV10's value.", "log10_of_the_desorption_rate_per_s": {"about": "Only an estimate, which takes the binding energy for the barrier. Its prefactor of 1e16 per second is assumed, and could be off by two or three powers of ten. Each 0.1 eV of error in the energy is about another, and r²SCAN+rVV10 mostly binds too strongly, so the true rate is probably higher, and may lie outside the range. A reaction may come first.", "150 °C": {"r²SCAN+rVV10": 0, "range_over_the_functionals": [0, 7]}, "300 °C": {"r²SCAN+rVV10": 4, "range_over_the_functionals": [4, 9]}}, "in_r²SCAN+rVV10": {"geometry": {"about": "A bond here is a distance within 0.4 Å of the sum of two covalent radii, or 0.3 Å with H.", "binding": "Its N is bonded to 1 Ta of the surface.", "bonds_to_the_surface": {"adsorbate N (which had bonds to 2 C and 1 Si) to surface Ta (which had 5 C among its neighbours)": {"ang": [2.57], "bond_index_ICOBI": [0.28]}}, "height_of_its_lowest_N_over_the_outermost_C_and_Ta_ang": 2.57, "its_most_changed_bonds_free_and_adsorbed_ang": {"Si–N": [[1.735, 1.811]], "C–N": [[1.449, 1.484], [1.449, 1.483]]}, "angles_free_and_adsorbed_deg": {"at its bonded N": [[111.6, 120.0, 120.1], [106.3, 109.0, 109.0]]}, "largest_move_in_the_slab_but_for_H_ang": {"Ta": 0.1}, "shortest_distance_to_its_periodic_images_ang": 5.92}, "parts_of_the_energy_eV": {"straining_the_slab": 0.13, "straining_the_adsorbate": 0.37, "between_its_periodic_images_without_the_slab": 0.0, "joining_the_two_in_those_shapes": -1.82}, "rVV10's_term_within_the_whole_eV": -0.72, "bader_charges_e": {"net_on_the_adsorbate's_atoms": -0.05, "at_its_closest_bonds_before_and_after": {"adsorbate N (which had bonds to 2 C and 1 Si)": [-1.51, -1.45], "surface Ta (which had 5 C among its neighbours)": [1.98, 2.06]}}, "dipole_of_the_free_adsorbate_debye": 0.21, "work_function_clean_and_covered_eV": [3.62, 2.74], "d_band_centre_of_the_clean_site_from_the_fermi_level_eV": {"Ta": 0.38}, "structure": {"about": "In Å, from the slab's nearest atom, with z along the outward normal.", "cell_ang": [[11.354, 0.0, 0.0], [0.0, 11.354, 0.0], [0.0, 0.0, 28.0]], "adsorbate": ["Si -0.46 -2.36 3.53", "C 0.75 -3.74 3.15", "H 0.30 -4.50 2.49", "H 1.66 -3.38 2.68", "H 1.04 -4.27 4.06", "C 0.13 -0.62 3.15", "H 0.20 -0.02 4.05", "H -0.59 -0.10 2.49", "H 1.11 -0.61 2.66", "C -0.78 -2.42 5.38", "H -1.47 -1.65 5.72", "H 0.18 -2.23 5.88", "H -1.13 -3.39 5.73", "C -2.55 -3.99 3.07", "N -2.01 -2.68 2.65", "C -3.01 -1.67 3.07", "H -1.86 -4.79 2.80", "H -3.51 -4.16 2.57", "H -2.73 -4.02 4.15", "H -2.69 -0.66 2.80", "H -3.20 -1.71 4.15", "H -3.96 -1.88 2.57"], "nearest_atoms_of_the_slab": ["Ta 0.00 0.00 0.00", "Ta 0.87 -4.38 0.00", "Ta -1.76 -2.63 0.10", "C -1.32 -4.82 0.17", "C -2.20 -0.44 0.17", "C -3.95 -3.07 0.15", "Ta -4.39 -0.87 -0.01", "Ta -3.51 -5.26 -0.01", "C 2.18 0.43 0.17", "C 3.05 -3.94 0.17", "C 0.43 -2.19 0.17", "C -0.45 2.18 0.18", "C 1.30 -6.56 0.18", "Ta 2.62 -1.75 -0.02", "C -6.56 -1.32 0.18", "C -5.69 -5.68 0.18", "Ta -2.63 1.74 -0.01", "Ta -0.89 -7.00 -0.01", "Ta -6.13 -3.50 -0.01"]}}, "as_the_other_functionals_relaxed_it": {"rev-vdW-DF2": {"lattice_longer_by_percent": 0.2, "bond_from_its_N_to_Ta_ang": 2.59}, "vdW-DF2": {"lattice_longer_by_percent": 2.3, "binding": "Its N is near enough to the surface's Ta for a long or partial bond.", "distance_from_its_N_to_Ta_ang": 2.99}}, "orbital_levels_from_the_vacuum_eV": {"about": "An empty level within 1.2 eV of the vacuum is left out.", "r²SCAN+rVV10": {"free_adsorbate": {"highest_filled": -4.97}}}, "runs_below": "They are those on the slab with its adsorbate, and any that ran out of memory. The references' had like inputs, and are left out with their warnings. The first steps were stopped after six on purpose, which the DFT code can call a failure.", "run_times": ["run in the DFT code that needed more memory, 13 runs: 162 to 1,151 s each on 8 vCPUs (AMD EPYC, Intel Xeon).", "relaxations with a learned potential, and not DFT (126 atoms): 63 s on one shared H100.", "search for poses with the learned potential PET-MAD-S 1.6.0 and D3 (126 atoms): 1,564 s on 16 vCPUs (AMD EPYC).", "r²SCAN+rVV10 first steps from several poses in the DFT code, 3 runs (126 atoms): 1,650 to 3,744 s each on 16 vCPUs (AMD EPYC, Intel Xeon).", "r²SCAN+rVV10 relaxation, 4 runs (126 atoms): 562 to 3,662 s each on 16 vCPUs (AMD EPYC, Intel Xeon).", "run in the DFT code that needed more memory, 2 runs: 1,118 to 2,516 s each on 16 vCPUs (AMD EPYC, Intel Xeon).", "r²SCAN+rVV10 single point (126 atoms): 603 s on 32 vCPUs (AMD EPYC).", "rev-vdW-DF2 relaxation (126 atoms): 304 s on 16 vCPUs (AMD EPYC).", "rev-vdW-DF2 single point (126 atoms): 684 s on 16 vCPUs (Intel Xeon).", "vdW-DF2 relaxation (126 atoms): 4,570 s on 16 vCPUs (Intel Xeon).", "vdW-DF2 single point (126 atoms): 289 s on 16 vCPUs (AMD EPYC)."]}